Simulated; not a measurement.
{"formula": "La3FeSiS7", "space_group": "P6_3", "property": "effective masses", "method": {"name": "r²SCAN without spin–orbit coupling or phonons, as the bare bands' conductivity masses, averaged over each edge's carriers at 300 K", "program": "The DFT code and BoltzTraP2 26.3.1", "known_error": "We have no test on magnets or on bands as narrow as its holes', whose masses depend strongly on the functional, and whose real carriers often hop as small polarons."}, "notes": ["A carrier's mass is the harmonic mean over directions.", "The distance to the next band is the least at one k-point, among the states within 0.1 eV of the edge.", "The moments are held in their order, which a real crystal may have lost at 300 K. Another order, even of nearly the same energy, can halve or double a heavy mass.", "Values are capped at 50 mₑ. A heavier mass is only rough, and the interpolation's noise can make it far too light.", "The remaining notes are on the crystal's structure and ground state.", "r²SCAN can choose the wrong magnetic order, or give one to a crystal that really has none."], "caution": "Some of these results are doubtful; see the notes after them.", "values": {"electron_mass_mₑ": 0.94, "electron_masses_by_direction_mₑ": {"in the ab plane": 1.2, "along c": 0.68}, "electron_density_of_states_mass_mₑ": 1.4, "effective_density_of_conduction_states_at_300_K_per_cm3": 4.2e+19, "conduction_bottom_at": "K", "distance_to_the_next_conduction_band_of_its_spin_eV": 0.48, "hole_mass_mₑ": 6.8, "hole_masses_by_direction_mₑ": {"in the ab plane": "over 50", "along c": 2.4}, "hole_density_of_states_mass_mₑ": 10, "effective_density_of_valence_states_at_300_K_per_cm3": 8.4e+20, "valence_top_at": "M", "distance_to_the_next_valence_band_of_its_spin_eV": 0.0}, "structure": {"cell": {"a": 10.297, "c": 5.836}, "sites": [["La", "6c", 0.1264, 0.3563, 0], ["Fe", "2a", 0, 0, 0.2406], ["Si", "2b", "1/3", "2/3", 0.5826], ["S", "2b", "1/3", "2/3", 0.2226], ["S", "6c", 0.0841, 0.2376, 0.4753], ["S", "6c", 0.1144, 0.5883, 0.7199]], "relaxed_in": "r²SCAN", "starting_structure": "a calculated one from the Materials Project"}, "ground_state": {"method": "r²SCAN", "program": "dft", "energy_above_hull_meV_per_atom": 44, "magnetic_order": "antiferromagnetic"}, "notes_on_the_results": {"notes": ["The valence band comes within 0.02 eV of its top at K too.", "Holes, whose edge lies at M: 80 mₑ in the ab plane and 2.42 along c, with a harmonic mean of 6.84. Their band comes within 0.02 eV of that edge at K, where the gap counts as direct. Their density-of-states mass, with all bands and valleys, is 10.4 mₑ. At the edge's own wavevector, the next band of its spin lies 0.04 eV lower. Among the states within 0.1 eV of the edge, that vertical distance falls to zero.", "The gap of these bands, 0.40 eV, is well under HSE06's, 0.97, but HSE06 can overstate the gaps of such compounds, so either may be the nearer.", "The real crystal may be a metal, without these band edges.", "The remaining notes are on the crystal's structure and ground state.", "Started from a learned potential's guess instead, DFT relaxes the crystal into another form, with space group P1 and 22.71 Å³ per atom, which is 7 meV per atom lower, and which the energy above the hull doesn't count.", "Without a U, the gap in r²SCAN of a compound with moments on an open d shell can be several times too narrow."]}, "run_times": {"this_property": ["r²SCAN single point with band energies, 5 runs (24 atoms, 112 k-points, spin-polarised): from 62 s (bands at 22 k-points) to 4.2 min (bands at 320 k-points) on 16 vCPUs (AMD EPYC), summing to 15 min.", "BoltzTraP2, band interpolation and Boltzmann transport (24 atoms, 6 bands, 238 irreducible k-points): 3 s on 4 vCPUs (Intel Xeon).", "Together these used 3.9 vCPU-hours."]}}